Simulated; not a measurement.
{"formula": "NaSr3Gd(PO4)3F", "space_group": "P-3", "property": "electronic permittivity and Born charges", "method": {"name": "HSE06 perturbation theory, with the ions held, on the structure from r²SCAN, in its magnetic order", "program": "dft", "known_error": "In our tests of HSE06 on 15 magnetic insulators, beside four in which it gave no value or didn't finish, the electronic permittivity was typically 6% from the measured one, and no crystal's mean error was much over 10%, except in two compounds of Eu, whose values were 20 and 51% too high."}, "notes": ["The indices and the reflectance, at normal incidence, hold well below the gap and above the vibrations, and the polarisability is by Clausius and Mossotti's relation. A single permittivity is a mean over directions, and the single index and the reflectance follow from the mean electronic permittivity. The principal indices are listed lowest first, and the birefringence is their spread.", "Tensors have x along a and y in the plane of a and b, and a Born tensor is that of the atom at its site's listed position, with a row for each direction of the field. An element's sites are numbered in the structure's order.", "The structure's stability wasn't tested in HSE06.", "The remaining notes are on the crystal's structure and ground state.", "The gap in r²SCAN is typically 20 to 30% too narrow, by our tests.", "r²SCAN can choose the wrong magnetic order, or give one to a crystal that really has none."], "caution": "The crystal's structure or ground state is in some doubt; see the notes after the results.", "values": {"electronic_permittivity": 2.68, "refractive_index": 1.64, "principal_refractive_indices": [1.619, 1.646, 1.646], "birefringence": 0.027, "reflectance_below_the_gap": 0.058, "electronic_polarisability_Å3_per_formula_unit": 24.2, "electronic_permittivity_tensor": [[2.71, 0, 0], [0, 2.71, 0], [0, 0, 2.62]], "born_charges_e": [{"site": "Na", "mean": 1.16, "tensor": [[1.08, -0.03, 0], [0.03, 1.08, 0], [0, 0, 1.33]]}, {"site": "Sr", "mean": 2.53, "tensor": [[2.67, 0.05, 0.03], [0.02, 2.43, 0.06], [-0.01, 0.14, 2.48]]}, {"site": "Gd", "mean": 3.73, "tensor": [[3.88, -0.05, 0], [0.05, 3.88, 0], [0, 0, 3.45]]}, {"site": "P", "mean": 3.28, "tensor": [[3.54, 0.24, -0.05], [0.28, 3.23, -0.32], [0.24, -0.37, 3.07]]}, {"site": "O1", "mean": -1.77, "tensor": [[-1.61, 0.16, -0.23], [0.19, -1.53, 0.47], [-0.33, 0.53, -2.16]]}, {"site": "O2", "mean": -1.74, "tensor": [[-1.65, -0.11, 0.42], [-0.11, -1.57, -0.05], [0.34, -0.05, -2.0]]}, {"site": "O3", "mean": -1.69, "tensor": [[-1.54, -0.11, 0.24], [-0.13, -2.21, 0.04], [0.18, -0.02, -1.31]]}, {"site": "O4", "mean": -1.81, "tensor": [[-2.58, -0.37, -0.49], [-0.42, -1.44, -0.04], [-0.5, 0, -1.41]]}, {"site": "F", "mean": -1.29, "tensor": [[-1.56, 0.03, 0], [-0.03, -1.56, 0], [0, 0, -0.75]]}]}, "structure": {"cell": {"a": 9.553, "c": 7.138}, "sites": [["Na", "2d", "1/3", "2/3", 0.0237], ["Sr", "6g", 0.022, 0.2593, 0.2397], ["Gd", "2d", "1/3", "2/3", 0.5239], ["P", "6g", 0.0308, 0.4058, 0.7413], ["O", "6g", 0.0463, 0.3032, 0.8962], ["O", "6g", 0.1058, 0.3799, 0.5608], ["O", "6g", 0.1309, 0.5889, 0.7797], ["O", "6g", 0.1494, 0.6481, 0.2828], ["F", "2c", 0, 0, 0.2893]], "relaxed_in": "r²SCAN", "starting_structure": "a calculated one from the Materials Project"}, "ground_state": {"method": "r²SCAN", "program": "dft", "energy_above_hull_meV_per_atom": 0, "magnetic_order": "ferromagnetic", "kind_of_order_is_decided_in_this_method": false}, "notes_on_the_results": {"notes": ["The remaining notes are on the crystal's structure and ground state.", "The magnetic order is undecided, since the lowest states are too close to rank with confidence."]}, "run_times": {"this_property": ["HSE06 single point (42 atoms, 9 k-points, spin-polarised): 46 s on 16 vCPUs (AMD EPYC).", "HSE06 DFPT permittivity and Born charges with their ground state (42 atoms, 9 k-points, further k-points of its own for the field's response, spin-polarised): 6.8 min on 32 vCPUs (AMD EPYC).", "Together these used 3.8 vCPU-hours."]}}